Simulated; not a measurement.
{"formula": "Tl3PO4", "space_group": "P6_3", "property": "surface energy and band edges", "of": {"face": "(1 3 -4 0)", "termination": "half a plane of Tl2O2, with 2 Tl at 0.32 Å, PO at 1.35 Å, 2 O at 1.50 Å, half a plane of Tl2O2 at 2.05 Å and 2 Tl at 2.37 Å beneath it as cut"}, "method": {"name": "r²SCAN on a slab, with HSE06 for the band edges that are marked so", "program": "dft", "known_error": "In our tests on ten faces, ionisation energies were on average 0.4 eV off in HSE06 and 0.8 in r²SCAN, and up to 1.1 and 1.7 too low (MgO), and seven faces' affinities 0.3 and 0.4 eV off on average, and up to 0.9 and 1.2; the surface energy is untested."}, "notes": ["The cut isn't flat, but goes round some atoms.", "The cut breaks 5.1 Tl–O (2.54 Å) bonds per nm², for the two new faces together.", "The slab is bare and stoichiometric. A learned potential (PET-OMat) chose its cut and starting positions, from which r²SCAN relaxed it, with its middle held. A reconstruction may have been missed.", "The remaining notes are on the crystal's structure and ground state.", "The gap in r²SCAN is typically 20 to 30% too narrow, by our tests.", "With spin–orbit coupling a gap in r²SCAN is usually too narrow, so it needn't be nearer the real one than the gap without."], "values": {"surface_energy_J_per_m2": 0.18, "ionisation_energy_eV": 5.23, "electron_affinity_eV": 2.26, "ionisation_energy_hse06_eV": 5.48, "electron_affinity_hse06_eV": 2.05, "gap_at_face_eV": 2.97, "tensile_surface_stress_averaged_over_directions_N_per_m": 0.2, "outer_atoms_move_out_from_slab_middle_A": {"O": -0.11, "Tl": -0.07}}, "structure": {"cell": {"a": 8.527, "c": 5.088}, "sites": [["Tl", "6c", 0.0904, 0.3594, 0], ["P", "2b", "1/3", "2/3", 0.4871], ["O", "2b", "1/3", "2/3", 0.1794], ["O", "6c", 0.1383, 0.5374, 0.5829]], "relaxed_in": "r²SCAN", "starting_structure": "a calculated one from the Materials Project", "slab": {"atoms": 128, "thickness_A": 16.4, "surface_cell": {"a": 5.09, "b": 30.74, "gamma": 90.0}}}, "ground_state": {"method": "r²SCAN", "program": "dft", "energy_above_hull_meV_per_atom": 0, "magnetic_order": "none"}, "notes_on_the_results": {"notes": ["The values leave out spin–orbit coupling, which takes the crystal's gap from 2.97 to 2.81 eV, and can move both band edges."]}, "run_times": {"this_property": ["The learned potential PET-OMat, first guess at the structure, which DFT may not use (16 atoms): 12 s on 4 vCPUs (AMD EPYC).", "The learned potential PET-OMat, screening and relaxations of candidate slabs, 4 runs: from 3.8 min (at most 200 atoms, 1 face) to 8.1 min (at most 128 atoms, 13 faces) on 16 vCPUs, summing to 20 min.", "r²SCAN relaxation in a fixed cell, 6 runs (cell with vacuum): from 16 s (32 atoms, 8 k-points, 6 steps) to 2.4 min (128 atoms, 4 k-points, 7 steps) on 16 vCPUs, summing to 6.0 min.", "r²SCAN single point, 7 runs (cell with vacuum): from 15 s (32 atoms, 12 k-points) to 93 s (128 atoms, 4 k-points) on 16 vCPUs, summing to 5.3 min.", "r²SCAN single point, 5 runs: from 9 s (16 atoms, 48 k-points) to 31 s (48 atoms, 3 k-points, cell with vacuum) on 4 vCPUs (AMD EPYC), summing to 87 s.", "r²SCAN single point with band energies, 3 runs (cell with vacuum): from 54 s (48 atoms, 12 k-points, bands at 22 k-points) to 3.9 min (128 atoms, 4 k-points, bands at 13 k-points) on 16 vCPUs (AMD EPYC), summing to 6.0 min.", "r²SCAN single point with band energies, 2 runs (16 atoms, bands at 1 k-point): 10 s (45 k-points) and 10 s (36 k-points) on 4 vCPUs (AMD EPYC).", "HSE06 single point with band energies (16 atoms, 45 k-points, bands at 2 k-points): 49 s on 16 vCPUs (AMD EPYC).", "HSE06 single point, 3 runs (cell with vacuum): from 55 s (32 atoms, 6 k-points) to 4.2 min (80 atoms, 3 k-points) on 16 vCPUs (AMD EPYC), summing to 6.2 min.", "Together these used 12 vCPU-hours.", "These runs were for 3 cuts of its faces together."]}}